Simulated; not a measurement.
{"formula": "RuPSe", "space_group": "P2_1/c", "property": "Raman spectrum", "method": {"name": "harmonic modes at Γ, from force constants, Born charges and Raman tensors by perturbation theory in r²SCAN, with Placzek's formula for a powder's areas at 532 nm and 300 K, off resonance", "program": "The DFT code, with our own scripts for the modes, their symmetries and their areas", "known_error": "In our tests on 40 insulators, half of 110 measured Raman lines were met within 1.4%, and nine in ten within 7%; the line of largest area was the one that is measured strongest in 8 of 10 crystals (whose spectra we took from memory), and no efficiency was set against a measured one."}, "notes": ["Strongest means of largest area. Widths aren't calculated, and a narrow line may stand taller.", "Only a few kinds of bond are examined in naming a mode's motion, so it may also stretch others."], "caution": "Some of these results are doubtful; see the notes after them.", "values": {"lines_allowed_by_symmetry": 18, "strongest_line_cm-1": 238, "strongest_line_percent_of_area": 30, "strongest_line_efficiency_1e-9_per_cm_per_sr": 22000, "total_efficiency_1e-9_per_cm_per_sr": 73000, "lines": [{"frequency_cm-1": 138, "symmetry": "Bg", "area_percent_of_strongest": 16, "kinetic_energy_and_motion": "Se 59%, Ru 32%"}, {"frequency_cm-1": 142, "symmetry": "Ag", "area_percent_of_strongest": 4, "kinetic_energy_and_motion": "Se 61%, Ru 27%"}, {"frequency_cm-1": 165, "symmetry": "Bg", "area_percent_of_strongest": 7, "kinetic_energy_and_motion": "Ru 46%, Se 44%"}, {"frequency_cm-1": 165, "symmetry": "Ag", "area_percent_of_strongest": 3, "kinetic_energy_and_motion": "Se 50%, Ru 45%"}, {"frequency_cm-1": 211, "symmetry": "Ag", "area_percent_of_strongest": 10, "kinetic_energy_and_motion": "Se 71%, Ru 21%"}, {"frequency_cm-1": 218, "symmetry": "Bg", "area_percent_of_strongest": 31, "kinetic_energy_and_motion": "Se 72%, Ru 21%"}, {"frequency_cm-1": 238, "symmetry": "Ag", "area_percent_of_strongest": 100, "kinetic_energy_and_motion": "Ru 74%, Se 24%"}, {"frequency_cm-1": 240, "symmetry": "Bg", "area_percent_of_strongest": 15, "kinetic_energy_and_motion": "Ru 66%, Se 27%"}, {"frequency_cm-1": 245, "symmetry": "Ag", "area_percent_of_strongest": 30, "kinetic_energy_and_motion": "Ru 65%, Se 29%"}, {"frequency_cm-1": 254, "symmetry": "Bg", "area_percent_of_strongest": 7, "kinetic_energy_and_motion": "Ru 82%, Se 16%"}, {"frequency_cm-1": 283, "symmetry": "Ag", "area_percent_of_strongest": 41, "kinetic_energy_and_motion": "Ru 50%, Se 50%"}, {"frequency_cm-1": 283, "symmetry": "Bg", "area_percent_of_strongest": 7, "kinetic_energy_and_motion": "Se 49%, Ru 41%"}, {"frequency_cm-1": 308, "symmetry": "Ag", "area_percent_of_strongest": 3, "kinetic_energy_and_motion": "P 84%; stretches P–Se"}, {"frequency_cm-1": 332, "symmetry": "Ag", "area_percent_of_strongest": 26, "kinetic_energy_and_motion": "P 91%; stretches Ru–P"}, {"frequency_cm-1": 346, "symmetry": "Ag", "area_percent_of_strongest": 8, "kinetic_energy_and_motion": "P 91%; stretches Ru–P"}, {"frequency_cm-1": 346, "symmetry": "Bg", "area_percent_of_strongest": 21, "kinetic_energy_and_motion": "P 90%; stretches Ru–P"}, {"frequency_cm-1": 349, "symmetry": "Bg", "area_percent_of_strongest": 1, "kinetic_energy_and_motion": "P 81%, Se 16%; stretches P–Se"}, {"frequency_cm-1": 382, "symmetry": "Bg", "area_percent_of_strongest": 2, "kinetic_energy_and_motion": "P 86%; stretches Ru–P"}], "optical_modes_by_where_symmetry_allows_them": {"Raman": "9Ag + 9Bg", "infrared": "8Au + 7Bu"}, "mean_electronic_permittivity": 18.67}, "structure": {"cell": {"a": 5.937, "b": 5.948, "c": 6.016, "beta": 112.01}, "sites": [["Ru", "4e", 0.2355, 0.0098, 0.2102], ["P", "4e", 0.3553, 0.1282, 0.6203], ["Se", "4e", 0.1657, 0.6234, 0.308]], "relaxed_in": "r²SCAN", "starting_structure": "a calculated one from the Materials Project"}, "ground_state": {"method": "r²SCAN", "program": "dft", "energy_above_hull_meV_per_atom": 157, "magnetic_order": "none"}, "notes_on_the_results": {"notes": ["In the vibration at 238 cm⁻¹, with the largest move of an atom taken as 0.1 Å, the first-order changes of length include 0.00 to +0.09 Å for Ru–P (2.39 to 2.40 Å long), −0.03 Å for P–Se (2.40 Å long) and −0.09 to +0.04 Å for Ru–Se (2.43 to 2.45 Å long).", "With a least direct gap of only 0.96 eV in r²SCAN, the Raman strengths are rough, and in our test a gap of 1.2 eV gave ZnO the wrong strongest line. They grow fast as a gap narrows, so any error in the gap shows in them, and a laser of 2.33 eV that is near the real gap, or above it, gives other strengths, by resonance.", "A separate calculation of its harmonic spectrum, by frozen waves, found no imaginary mode at its own wavevectors.", "The remaining notes are on the crystal's structure and ground state.", "The crystal lies 157 meV per atom above another structure of this formula, one from our own calculations in space group P2_1/c too but with its atoms arranged differently.", "In r²SCAN, a gap as narrow as this crystal's is often half the real one, or less."]}, "run_times": {"this_property": ["r²SCAN DFPT Γ-point phonons, permittivity and Born charges with their ground state (12 atoms, 120 k-points, further k-points of its own for the field's response): 1.9 min on 16 vCPUs (AMD EPYC).", "r²SCAN DFPT Raman tensors and χ⁽²⁾ with their ground state (12 atoms, 4×4×4 k-mesh, 6×6×6 k-mesh for the density and further k-points of its own for the field's response): 19 min on 16 vCPUs (Intel Xeon).", "Together these used 5.5 vCPU-hours."]}}